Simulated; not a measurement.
{"formula": "InSiO3", "space_group": "P-31m", "property": "relaxed structure and formation energy", "method": {"name": "r²SCAN", "program": "dft", "known_error": "On oxides and halides in our tests, it missed measured formation enthalpies by 0.07 eV per atom and volumes by 1% on average. Its competing phases and elements may have used any of our builds. Put on one zero, their energies agreed within 0.13 meV per atom in nine of ten, but about one magnetic run in fifty ended in another state."}, "notes": ["A learned potential took the relaxation's first steps, and DFT finished it. No distortion of lower symmetry was looked for, except any that an order of spins or orbitals brings, so the crystal may be unstable against one.", "The hull is built from a list of measured and predicted phases of these elements, in the same method. Most of those were relaxed by a learned potential and then loosely by DFT, which in a few left the potential's cell as it was.", "The formation energy is relative to tetragonal In, diamond Si and O₂ molecules.", "Our list of phases has no other structure of this formula, so none was compared.", "The gap in r²SCAN is typically 20 to 30% too narrow, by our tests."], "structure": {"cell": {"a": 4.75, "c": 6.827}, "sites": [["In", "2e", 0, 0, 0.3007], ["Si", "2c", "1/3", "2/3", 0], ["O", "6k", 0.379, 0, 0.1437]], "relaxed_in": "r²SCAN", "before_relaxation": {"source": "a calculated one from the Alexandria database", "space_group": "P-1", "cell": {"a": 4.794, "b": 4.818, "c": 6.826, "alpha": 88.44, "beta": 88.01, "gamma": 60.18}, "sites": [["In", "2i", 0.0094, 0.005, 0.1989], ["Si", "2i", 0.3332, 0.3333, 0.5], ["O", "2i", 0.0059, 0.6211, 0.3548], ["O", "2i", 0.3754, 0.6161, 0.6454], ["O", "2i", 0.3859, 0.0026, 0.3545]]}}, "values": {"formation_energy_eV_per_atom": -2.372, "energy_above_hull_meV_per_atom": 74, "cohesive_energy_eV_per_atom": 5.49, "band_gap_eV": 3.56, "gap_is_direct": true, "least_direct_gap_eV": 3.56, "density_g_per_cm3": 4.75, "volume_Å3_per_atom": 13.34, "magnetic_order": "none", "dimensions_of_bonding": 3, "is_polar": false, "nearest_neighbours_Å": {"Si–O": 1.78, "In–O": 2.1}, "neighbours": {"In": "3 O at 2.10 Å and 1 In at 2.72 Å [InO₃, with angles of 96°]", "Si": "6 O at 1.78 Å [SiO₆ octahedron, angles 79 to 97°]", "O": "2 Si at 1.78 Å (101° apart) and 1 In at 2.10 Å"}, "shortest_distances_of_other_pairs_Å": {"Si–Si": 2.74, "In–Si": 3.43}, "lowest_mixture_of_other_formulas": [{"formula": "In2Si2O7", "space_group": "C2/m", "share_of_atoms": 0.733, "formation_energy_eV_per_atom": -2.511, "structure_is_from": "the Materials Project"}, {"formula": "SiO2", "space_group": "P3_221", "share_of_atoms": 0.2, "formation_energy_eV_per_atom": -3.021, "structure_is_from": "the Materials Project"}, {"formula": "In", "share_of_atoms": 0.067}], "energy_above_that_mixture_meV_per_atom": 74}, "notes_on_the_results": {"notes": ["The crystal's relaxation began in space group P-1 with 10 atoms in the primitive cell, and ended within 0.03 Å of the higher symmetry of space group P-31m.", "Through its 3 O, In shares corners with 6 Si. Through its 6 O, Si shares edges with 3 Si, and corners with 6 In.", "No moments survive from a start with parallel spins.", "The band gap is direct, at A."]}, "run_times": {"relaxation_and_ground_state": ["The learned potential PET-MAD, first guess at the structure, which DFT may not use (10 atoms): 14 s on 4 vCPUs (Intel Xeon).", "r²SCAN single point (10 atoms, 75 k-points, spin-polarised): 15 s on 4 vCPUs (Intel Xeon Platinum 8375C).", "r²SCAN relaxation, 2 runs (10 atoms): 11 s (288 k-points, 2 steps) and 16 s (75 k-points, 7 steps) on 4 vCPUs.", "r²SCAN single point with band energies (10 atoms, 75 k-points, bands at 148 k-points): 15 s on 16 vCPUs (Intel Xeon).", "r²SCAN single point with band energies (10 atoms, 75 k-points, bands at 16 k-points): 4 s on 4 vCPUs (Intel Xeon 6975P-C).", "Together these used 8.0 vCPU-minutes."]}}